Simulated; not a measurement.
{"formula": "LaIrSn2", "space_group": "Immm", "property": "relaxed structure and formation energy", "method": {"name": "r²SCAN", "program": "dft", "known_error": "On alloys and other crystals with few anions or none in our tests, it missed measured formation enthalpies by 0.05 eV per atom and volumes by 1.5% on average. Its competing phases and elements may have used any of our builds. Put on one zero, their energies agreed within 0.13 meV per atom in nine of ten, but about one magnetic run in fifty ended in another state."}, "notes": ["A learned potential took the relaxation's first steps, and DFT finished it. No distortion of lower symmetry was looked for, except any that an order of spins or orbitals brings, so the crystal may be unstable against one.", "The values with spin–orbit coupling rest on a further run, with no atom moved. All the others leave it out.", "The hull is built from a list of measured and predicted phases of these elements, in the same method. Most of those were relaxed by a learned potential and then loosely by DFT, which in a few left the potential's cell as it was.", "In our tests the cohesive energies of 22 transition metals missed by 0.4 eV per atom on average, and a compound carries its elements' errors in proportion.", "The states at the Fermi level are averaged over about 0.1 eV.", "A label such as La1 counts that element's sites, in the structure's order.", "The formation energy is relative to double hcp La, fcc Ir and grey Sn.", "r²SCAN puts grey tin, the reference for Sn, about 0.1 eV per atom too far below white tin, the metal (against the real difference in Mehl et al., arXiv:2010.07168). So a metal's formation energy can be about 0.1 eV too high for each Sn atom, as our fit to measured intermetallics also finds, with a wide scatter. That changes its energy above the hull only where elemental Sn is a competing phase."], "structure": {"cell": {"a": 4.682, "b": 9.68, "c": 17.301}, "sites": [["La", "4g", 0, 0.235, 0], ["La", "4i", 0, 0, 0.209], ["Ir", "8l", 0, 0.2502, 0.3535], ["Sn", "4i", 0, 0, 0.4164], ["Sn", "4j", 0.5, 0, 0.081], ["Sn", "8l", 0, 0.339, 0.1984]], "relaxed_in": "r²SCAN", "before_relaxation": {"source": "a calculated one from the Alexandria database", "space_group": "Immm", "cell": {"a": 4.676, "b": 9.739, "c": 17.404}, "sites": [["La", "4g", 0, 0.2353, 0], ["La", "4i", 0, 0, 0.2081], ["Ir", "8l", 0, 0.2515, 0.3539], ["Sn", "4i", 0, 0, 0.4164], ["Sn", "4j", 0.5, 0, 0.0806], ["Sn", "8l", 0, 0.3402, 0.199]]}}, "values": {"formation_energy_eV_per_atom": -0.782, "energy_above_hull_meV_per_atom": 0, "cohesive_energy_eV_per_atom": 5.18, "band_gap_eV": 0.0, "states_at_fermi_level_per_eV_per_atom": 0.38, "unenhanced_sommerfeld_coefficient_mJ_per_K2_per_mol_of_atoms": 0.9, "density_g_per_cm3": 9.63, "volume_Å3_per_atom": 24.51, "magnetic_order": "none", "formation_energy_with_spin_orbit_eV_per_atom": -0.777, "band_gap_with_spin_orbit_eV": 0.0, "states_at_fermi_level_with_spin_orbit_per_eV_per_atom": 0.4, "dimensions_of_bonding": 3, "is_polar": false, "nearest_neighbours_Å": {"Ir–Sn": 2.65, "La–Sn": 3.22, "La–Ir": 3.45}, "neighbours": {"La1": "4 Ir at 3.45 Å and 10 Sn (4 at 3.55, 2 at 3.58 and 4 at 3.76 Å)", "La2": "9 Sn at 3.22 to 3.59 Å and 6 Ir (2 at 3.48 and 4 at 3.53 Å)", "Ir": "5 Sn at 2.65 to 2.82 Å and 5 La (2 at 3.45, 1 at 3.48 and 2 at 3.53 Å)", "Sn1": "2 Ir at 2.66 Å, 5 Sn (1 at 2.89 and 4 at 3.44 Å) and 5 La (1 at 3.59 and 4 at 3.76 Å)", "Sn2": "2 Ir at 2.67 Å, 1 Sn at 2.80 Å and 6 La (2 at 3.22 and 4 at 3.55 Å)", "Sn3": "3 Ir (2 at 2.65 and 1 at 2.82 Å), 5 Sn (1 at 3.12, 2 at 3.41 and 2 at 3.44 Å) and 4 La (2 at 3.24, 1 at 3.29 and 1 at 3.58 Å)"}, "lowest_mixture_of_other_formulas": [{"formula": "La5Ir4Sn10", "space_group": "P4/mbm", "share_of_atoms": 0.594, "formation_energy_eV_per_atom": -0.768, "structure_is_from": "the Materials Project"}, {"formula": "La2Ir3Sn5", "space_group": "Cmc2_1", "share_of_atoms": 0.312, "formation_energy_eV_per_atom": -0.696, "structure_is_from": "Alexandria"}, {"formula": "LaIrSn", "space_group": "P-62m", "share_of_atoms": 0.094, "formation_energy_eV_per_atom": -0.883, "structure_is_from": "the Materials Project"}], "energy_above_that_mixture_meV_per_atom": -26}, "notes_on_the_results": {"notes": ["Another structure of this formula, one built by analogy with a form of LaRhSn₂, in space group Cmcm, lies 3 meV per atom above the crystal, which counts as a tie, and has nearly the same volume.", "No lower state came from starting with parallel or opposed spins."]}, "run_times": {"relaxation_and_ground_state": ["The learned potential PET-MAD, first guess at the structure, which DFT may not use (16 atoms): 19 s on 4 vCPUs (AMD EPYC).", "r²SCAN single point, 3 runs (16 atoms): from 18 s (80 k-points, light settings) to 26 s (24 k-points, spin-polarised) on 4 vCPUs (AMD EPYC), summing to 66 s.", "r²SCAN single point, 9 runs: from 10 s (16 atoms, 80 k-points, spin-polarised, light settings) to 25 s (32 atoms, 48 k-points, spin-polarised, light settings) on 16 vCPUs (AMD EPYC), summing to 2.4 min.", "r²SCAN relaxation (16 atoms, 120 k-points, 6 steps): 18 s on 16 vCPUs (AMD EPYC).", "r²SCAN single point with band energies (16 atoms, 135 k-points, bands at 116 k-points): 24 s on 16 vCPUs (AMD EPYC).", "r²SCAN single point with density of states (16 atoms, 48 k-points, 384-point k-mesh for the density of states): 17 s on 16 vCPUs (AMD EPYC).", "r²SCAN+SOC single point with density of states (16 atoms, 48 k-points, 384-point k-mesh for the density of states): 49 s on 16 vCPUs (AMD EPYC).", "Together these used 73 vCPU-minutes."]}}